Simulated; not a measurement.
{"formula": "AgGa3As2Se2", "space_group": "P-4m2", "property": "Pockels effect", "method": {"name": "r²SCAN perturbation theory for χ⁽²⁾, the Raman tensors, the Born charges and the vibrations at Γ, in a clamped cell at 0 K and at low optical frequency", "program": "The DFT code, with our own scripts for combining those by Veithen, Gonze and Ghosez's formula", "known_error": "The error of these figures isn't known, since our tests against measurement counted no such run."}, "notes": ["The remaining notes are on the crystal's structure and ground state.", "r²SCAN puts Cu's and Ag's filled d levels too high, so such a compound's gap is typically 0.6 to 1.1 eV too narrow, and can close."], "caution": "Some of these results are doubtful; see the notes after them.", "values": {"largest_r_pm_per_V": null, "largest_n3r_pm_per_V": null, "largest_n3r_over_the_permittivity_along_the_field_pm_per_V": null}, "structure": {"cell": {"a": 3.992, "c": 11.979}, "sites": [["Ag", "1a", 0, 0, 0], ["Ga", "1d", 0, 0, 0.5], ["Ga", "2f", 0.5, 0.5, 0.2637], ["As", "2g", 0, 0.5, 0.3815], ["Se", "2g", 0, 0.5, 0.855]], "relaxed_in": "r²SCAN", "starting_structure": "a calculated one, made by putting other elements into a structure from the Materials Project or the Crystallography Open Database and relaxing it with the learned potential PET-OMat"}, "ground_state": {"method": "r²SCAN", "program": "dft", "energy_above_hull_meV_per_atom": 16, "magnetic_order": "none"}, "notes_on_the_results": {"notes": ["This run failed a check, so its figures are only in these notes, as calculated, and aren't given as values. In r²SCAN the least direct gap is only 0.45 eV, under our limit of 0.7 eV, below which a response of third order depends strongly on the gap, and may not be converged.", "The electrons' response keeps r²SCAN's own gap, which is about 0.4 eV on its k-mesh, though a mesh can miss the band edges. The cell is clamped, as above its acoustic resonances, so the part that a piezoelectric strain adds is left out.", "r in pm/V, with its electrons' and its ions' parts in brackets, and x, y and z along a, b and c: r₅₁ = −1.09 (−1.00, −0.09), r₁₃ = −0.77 (−0.94, +0.17), and symmetry gives the rest.", "The largest coefficient for any polarisation of the light and direction of the field is 1.16 pm/V, for light polarised at θ = 49° from z and φ = 0° from x, and a field at θ = 68° from z and φ = 0° from x. The clamped permittivity along that field is 12.8.", "Of that coefficient, taken as positive, the electrons give +1.12 pm/V and the ions +0.04. The ions' largest parts come from the vibrations at 137 cm⁻¹ (+0.55 pm/V, with its kinetic energy 73% on Se and 24% on Ag), 33 cm⁻¹ (+0.47 pm/V, with 57% on Ag, 21% on Se and 14% on Ga) and 263 cm⁻¹ (−0.46 pm/V, with 52% on As and 48% on Ga).", "The electrons' refractive index n at low frequency is 3.180 for light polarised across c and 3.077 along it. A field E changes the refractive index n by −n³rE/2.", "The product n³r reaches 35.8 pm/V, for about the same light and field as r.", "The ratio of n³r to the clamped permittivity along the field reaches 2.82 pm/V, for light polarised at θ = 53° from z and φ = 0° from x, and a field at θ = 57° from z and φ = 0° from x. There n is 3.142, the clamped permittivity is 12.5, and r is 1.14 pm/V, of which the electrons give +1.13 pm/V and the ions +0.01. The ions' largest parts come from the vibrations at 137 cm⁻¹ (+0.48 pm/V, with its kinetic energy 73% on Se and 24% on Ag) and 33 cm⁻¹ (+0.42 pm/V, with 57% on Ag, 21% on Se and 14% on Ga)."]}, "run_times": {"this_property": ["r²SCAN DFPT Raman tensors and χ⁽²⁾ with their ground state (8 atoms, 72 k-points, 676-point k-mesh for the density and further k-points of its own for the field's response): 9.6 min on 16 vCPUs (AMD EPYC).", "r²SCAN DFPT Γ-point phonons, permittivity and Born charges with their ground state (8 atoms, 196 k-points, further k-points of its own for the field's response): 1.8 min on 16 vCPUs (AMD EPYC).", "Together these used 3.0 vCPU-hours."]}}